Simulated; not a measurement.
{"material": "Pd₂Zn", "family": "compounds of solder joints and wire bonds", "design": {"compound": "Pd2Zn", "pad": "Pd", "solder": "Zn"}, "formula": "Pd2Zn", "started_from": "a structure of the plain compound from a list of calculated crystals, which a learned potential may have relaxed", "space_group_of_that_start": "Pnma", "method": "r²SCAN, at 0 K, with the cell and atoms relaxed and without spin–orbit coupling", "check_against_measurements": {"summary": "For plain compounds the change of volume passed its check against diffraction, where differences between two missed by 1.6 percentage points (root mean square, 106 crystals), or 2.1 for those of Fe and Co (19). Differences in the heat missed calorimetry's by 11 kJ for each mole of atoms on 44 crystals, and by 9 on 8 of Fe and Co. Young's modulus was compared with measurements on 15, one of them calculated in another structure, while Fe₃Al, tried later, gave no value. The energy above rivals is unchecked.", "properties": {"change of volume": {"bar": "met", "least_change_taken_as_resolved": "2.2 percentage points"}, "heat of reaction": {"bar": "missed, with an error in a change of 11 kJ for each mole of atoms, against a bar of 8 and 27 for predicting no change", "least_change_taken_as_resolved": "11.1 kJ/mol of atoms"}, "Young's modulus": {"bar": "missed, with an error in a ratio of a factor of 1.33, against a bar of 1.22 and 1.58 for predicting no change", "least_change_taken_as_resolved": "34%"}}}, "warnings": "The compound is in the lowest of the ordered structures that were tried, which isn't always the one that is known, and it may form only when hot or under pressure. Most measured compounds of Cu, Ni, Fe and Co give out more heat than is calculated, so a positive heat needn't mean that one doesn't form. The rivals are the elements and a list of binary compounds, calculated in the same way, with no solid solutions or ternary compounds. Phonons aren't tested.", "volume_change_on_forming_from_the_solid_elements_percent": -2.96, "heat_of_formation_kJ_per_mole_of_atoms": -47.2, "energy_above_its_rivals_kJ_per_mole_of_atoms": -8.44, "rivals_lowest_mixture_by_shares_of_the_atoms": {"Pd": 0.333, "PdZn": 0.667}, "largest_move_of_an_atom_on_relaxing_angstrom": 0.02, "largest_strain_of_the_cells_shape_percent": 0.1, "passes_the_test_of_stability": true, "test_of_stability": "On relaxing, no atom moves by over 0.6 Å and the cell's shape strains by at most 12%. The crystal also lies at most 5 kJ for each mole of atoms above its rivals, or, if the compound without additives already lies above its own rivals, at most 5 kJ more than that.", "volume_cubic_angstrom_per_atom": 14.322, "density_g_per_cm3": 10.753, "structure_before_relaxing": {"cell_angstrom": [[5.4019, 0.0, 0.0], [0.0, 4.2027, 0.0], [0.0, 0.0, 7.8346]], "symbols": ["Zn", "Zn", "Zn", "Zn", "Pd", "Pd", "Pd", "Pd", "Pd", "Pd", "Pd", "Pd"], "fractional_positions": [[0.81841, 0.25, 0.4013], [0.31841, 0.25, 0.09869], [0.18159, 0.75, 0.5987], [0.68159, 0.75, 0.9013], [0.33005, 0.25, 0.4303], [0.83005, 0.25, 0.0697], [0.66995, 0.75, 0.5697], [0.16995, 0.75, 0.9303], [0.45836, 0.25, 0.77426], [0.95836, 0.25, 0.72574], [0.54164, 0.75, 0.22574], [0.04164, 0.75, 0.27426]]}, "structure_after_relaxing": {"cell_angstrom": [[5.3418, -0.0, 0.0], [0.0, 4.1515, 0.0], [0.0, 0.0, 7.7498]], "symbols": ["Zn", "Zn", "Zn", "Zn", "Pd", "Pd", "Pd", "Pd", "Pd", "Pd", "Pd", "Pd"], "fractional_positions": [[0.81502, 0.25, 0.40068], [0.31502, 0.25, 0.09932], [0.18498, 0.75, 0.59932], [0.68498, 0.75, 0.90068], [0.32778, 0.25, 0.43061], [0.82778, 0.25, 0.06939], [0.67222, 0.75, 0.56939], [0.17222, 0.75, 0.93061], [0.45975, 0.25, 0.77635], [0.95975, 0.25, 0.72365], [0.54025, 0.75, 0.22365], [0.04025, 0.75, 0.27635]]}, "hill_moduli_GPa": {"young": 145.4, "bulk": 165.1, "shear": 53.7}, "elastic_constants_in_the_relaxed_structures_axes_GPa": [[258.9, 124.5, 101.1, 0.0, 0.0, -0.0], [124.5, 227.2, 144.5, 0.0, 0.0, -0.0], [101.1, 144.5, 260.1, 0.0, 0.0, -0.0], [0.0, 0.0, 0.0, 66.1, 0.0, 0.0], [0.0, 0.0, 0.0, 0.0, 31.8, 0.0], [-0.0, -0.0, -0.0, 0.0, 0.0, 59.0]], "elasticity": "Voigt order xx, yy, zz, yz, xz, xy, with engineering shears, from stresses under strains of about 1% with the atoms relaxed. The moduli are Hill's means for random grains.", "run_times": ["r²SCAN relaxation of the cell, 2 runs (12 atoms): 64 to 95 s each on 16 vCPUs (AMD EPYC, Intel Xeon).", "r²SCAN relaxation in a strained cell, 9 runs (12 atoms): 48 to 188 s each on 16 vCPUs (AMD EPYC, Intel Xeon).", "r²SCAN bands in the DFT code (12 atoms): 12 s on 16 vCPUs (AMD EPYC)."]}